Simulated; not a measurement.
{"formula": "ZnCr2S4", "space_group": "Fd-3m", "property": "the electronic and static permittivities, Born charges and optical vibrations at Γ", "method": {"name": "the dielectric response, starting from the crystal as relaxed in BLYP", "program": "our DFT code", "run_in": "BLYP", "as_run": ["Our DFT code calculated the response to a field and the vibrations at Γ by perturbation theory in BLYP, for the relaxed crystal, in its magnetic order and averaged over that order's domains. The k-mesh may be coarse for the vibrations. It wasn't refined further, since a small error in their forces would change the static permittivity by under 4%."], "by_quantity": ["birefringence: BLYP, of the electrons alone, at long wavelengths; in size", "refractive index: BLYP, of the electrons alone, at long wavelengths"], "in_general": "Perturbation theory gives the electronic permittivity and, except in most magnets, the Born charges. Where it can't take the ground state's functional, another stands in. Harmonic vibrations give the ions' part. Against measurements, r²SCAN's electronic permittivity was typically 5% off (HSE06's 2%), at worst 31% high or 66% low, and the top frequency 3%. Across 120 crystals, r²SCAN's static permittivity was typically 4% off below 20, and 21% above. Our DFT code gives the electrons' response and force constants. A repeat uses VASP. Our own scripts take slopes where runs give only forces or Berry phases, impose symmetry and sum rules, find the modes, and apply Gonze and Lee's formulas.", "caveats": ["In our tests r²SCAN's ε∞ was 7% above measurement in GaAs, but 29% in Cu₂O, whose band edge has d states."]}, "caution": "Some of these results are doubtful; see the notes after them.", "values": {"electronic_permittivity": 10.17, "static_permittivity": 13.7, "refractive_index": 3.189, "birefringence": 0, "lowest_optical_vibration_at_Γ_in_cm⁻¹": 115, "highest_vibration_at_Γ_without_the_longitudinal_shift_in_cm⁻¹": 353, "highest_vibration_at_Γ_with_the_longitudinal_shift_in_cm⁻¹": 353}, "structure": {"origin_choice": 2, "cell": {"a": 10.204}, "sites": [["Zn", "8a", 0.125, 0.125, 0.125], ["Cr", "16d", 0.5, 0.5, 0.5], ["S", "32e", 0.2605, 0.2605, 0.2605]], "relaxed_in": "BLYP", "starting_structure": "a measured one from the Crystallography Open Database"}, "notes_on_the_results": {"notes": ["Our DFT code calculated the response to a field and the vibrations at Γ by perturbation theory in BLYP, for the relaxed crystal, in its magnetic order and averaged over that order's domains. The k-mesh may be coarse for the vibrations. It wasn't refined further, since a small error in their forces would change the static permittivity by under 4%.", "Electronic permittivity ε∞, with the ions held: 10.17. Well below the gap and above the vibrations, the mean gives a refractive index of 3.189. In BLYP, whose gaps are usually too narrow, the least direct gap is only 1.06 eV, so the index and the figures that follow from it may be too large. In our tests r²SCAN's ε∞ was 7% above measurement in GaAs, but 29% in Cu₂O, whose band edge has d states.", "Born charges in e, as means over directions: Zn +2.37, Cr +2.29 (principal values +1.56, +1.56 and +3.77), S −1.74.", "Static permittivity, with the ions free and the cell held: 13.7. Of the 3.50 that the ions add to the mean, 2.20 comes from the vibration at 294 cm⁻¹ (kinetic energy 50% S and 50% Cr), 0.48 from that at 115 cm⁻¹ (53% Zn, 27% Cr and 20% S) and 0.41 from that at 335 cm⁻¹ (61% S and 38% Cr). The polar vibrations' mean frequency, weighted by what each adds and taken over inverse squares, is 218 cm⁻¹.", "Optical vibrations at Γ, without the longitudinal shift, in cm⁻¹: 115* (×3), 122 (×3), 135 (×3), 187 (×2), 221* (×3), 222 (×3), 236 (×2), 264, 265 (×3), 269 (×3), 279 (×2), 294* (×3), 313 (×3), 335* (×3), 343, 353. Those marked * are infrared-active. The lowest one's kinetic energy is 53% Zn, 27% Cr and 20% S, and the highest one's 100% S. With the field that a long polar wave brings, the polar vibrations reach 350 cm⁻¹ at most, so the highest frequency is still the 353 of one that isn't polar."], "on_the_method": {"caveats": ["In BLYP, whose gaps are usually too narrow, the least direct gap is only 1.06 eV, so the index and the figures that follow from it may be too large."]}}, "run_times": {"this_calculation": ["Our DFT code, BLYP DFPT Γ-point phonons, permittivity and Born charges with their ground state (28 atoms, 75 k-points, 384-point k-mesh for the field's response in a reduced basis, spin-polarised): 36 min on 32 vCPUs (AMD EPYC)."]}}